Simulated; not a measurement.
{"material": "A free film of polar orthorhombic (Pca2₁) HfO2 with (011) faces, 8 layers of cations thick, at its crystal's own lattice, with 3 × (NH3 taken up) on each face of the cell", "series": ["A free film of polar orthorhombic (Pca2₁) HfO2 with (011) faces, 8 layers of cations thick, at its crystal's own lattice, with both faces ended alike. What changes is the ending.", "A free film of HfO2 with faces that come from the fluorite cube's {110}, 8 layers of cations thick, at its crystal's own lattice, with 3 × (NH3 taken up) on each face of the cell. What changes is the phase and its face.", "A free film of polar orthorhombic (Pca2₁) HfO2 with (011) faces, 8 layers of cations thick, at its crystal's own lattice, with n × (NH3 taken up) on each face of the cell. What changes is the number n.", "A free film of a compound in the phase polar orthorhombic (Pca2₁) with (011) faces, 8 layers of cations thick, at its crystal's own lattice, with 3 × (NH3 taken up) on each face of the cell. What changes is the compound."], "method": "Plane-wave PAW DFT in VASP 6.6.1, with static nuclei and a 600 eV cutoff, on a neutral periodic film of Hf16O32H18N6 with 14 Å of vacuum and a dipole correction. It was cut from the crystal's r²SCAN+rVV10 structure (indexed on a cell of 5.225, 5.015 and 5.038 Å at 90.0°, 90.0° and 90.0°), with a face of 5.225 × 7.108 Å at 90.0°. Energies are on a 2×1 k-mesh that is shifted off Γ. Levels are on a 2×2 one with Γ, which can miss a band's edge, and so are HSE06's energies, as differences from r²SCAN+rVV10's. One-shot HSE06 is HSE06's energy and levels on r²SCAN+rVV10's orbitals, without self-consistency. There is no vibrational energy, substrate or electrode. The learned potential PET-MAD, with an electrostatic term of ours, relaxed 1514 arrangements of a face on 1 cut of the crystal, with the inside held, and then 48 whole films. It also relaxed 3 starts made from the forms that like films take at another thickness or strain, in a smaller cell or in a like compound. With steps from PET-MAD, r²SCAN+rVV10 relaxed 6 structures, and this is the lowest that keeps the phase. The others ended +0.02, +0.02, -0.05, +0.21 and +0.24 eV from it. No larger cell was searched, and no other phase unless this film or a like one fell into it. Every atom was free, with no symmetry. The other functionals' values are single points on that structure and on its crystal's. By our own marks, a film keeps its phase if at most a twentieth of its middle layers' bonds break, as few are new, and as vectors they lie within 0.35 Å of the crystal's on average. A bond that moves by over 1.2 Å counts as broken.", "known_errors": ["r²SCAN+rVV10's adsorption energies of water, with no vibrations, against 10 heats measured on oxides' powders: 39% off on average (our mark is 25%), and 10 are too large in size; the changes between them are 59% off (mark 50%), and 26 of 33 go the right way. This missed our marks.", "r²SCAN+rVV10's adsorption energies of water and ammonia, with no vibrations, against 6 from thermal desorption off single faces of TiO2 and MgO: 24% off on average (our mark is 25%), and 5 are too large in size; the changes between them are 40% off (mark 50%), and 6 of 6 go the right way. This met our marks.", "r²SCAN+rVV10's surface energies with water, against 7 measured on powders: 62% off on average (our mark is 25%), and 0 are too large in size; the changes between them are 92% off (mark 50%), and 13 of 17 go the right way. This missed our marks.", "The crystals' ionisation energies in HSE06, one-shot or self-consistent, against 9 from photoemission on oxides and GaN: 7% off on average (our mark is 10%), and 3 are too large in size; the changes between them are 71% off (mark 50%), and 24 of 27 go the right way. This missed our marks.", "A search with twice the effort, from another seed, found a lower form, by over 0.02 J/m², in 3 of 34 films with an ending or moved ions that keep their phase. The largest gain was 0.09 J/m², or 8% of their mean surface energy.", "The records give the forms so found, but a film with no such start may have missed as much.", "With hydrogen on the faces, the levels depend on which of several nearly tied arrangements is lowest. In 33 of our first 94 watered films with several forms, those within 0.1 eV of each other differed by over 0.5 eV in the vacuum's step, and by up to 1.9 eV, or 30% of an ionisation energy.", "In PBEsol, Quantum ESPRESSO's energies for each area differ from VASP's by 1.1% on average, in 82 of our bare films.", "On average over the 348 of our bare HfO2 films that had both, one-shot HSE06 differs from self-consistent HSE06 by 0.3% in the energy for each area, +0.05 eV (+0.6%) in the ionisation energy and +0.13 eV (+2.5%) in the gap.", "Another code, our DFT code, with its own PAW files, puts the polar, antipolar and tetragonal crystals' r²SCAN+rVV10 energies over the monoclinic's within 2.1 meV per cation of VASP's, and within 3.5%."], "doubts": ["Some of these results are doubtful; see the notes after them."], "thickness_at_the_crystal's_density_nm": 1.42, "r²SCAN+rVV10_phase": "Of the 81 bonds that its middle has as cut, it has broken 0, and it has made 1 new. As vectors they lie 0.17 Å from the crystal's. The coordination there is 6.5. So it keeps its phase. It is only metastable, as another film that was found lies 0.05 eV a cell (3 meV per cation) lower in r²SCAN+rVV10, at the same lattice. Of the 81 bonds that that one's middle has as cut, it has broken 9, and it has made 9 new. As vectors they lie 0.60 Å from the crystal's. The coordination there is 6.3. So it has left its phase, as it was cut. Of the compound's crystals that we calculated, each turned and strained to fit, the nearest to its middle is tetragonal (P4₂/nmc), with the atoms a root-mean-square 0.20 Å off, and the next is cubic P-43m (the rhombohedral R3m phase before any strain), at 0.27 Å. That is no close fit.", "energies": {"about": "The film's energy over that of its crystal and the gases, for the area of its two faces, so it's their mean. The cell takes up 6 NH3, as free molecules at 0 K.", "excess_energy_J_per_m2": {"r²SCAN+rVV10": 0.603, "r²SCAN": 0.556, "PBEsol": 0.424, "LDA": 0.188, "one-shot HSE06": 0.587, "spread_as_percent_of_the_main_value": 69}, "the_compound's_usual_phase": "monoclinic (P2₁/c)", "the_film's_energy_over_that_phase's_crystal_and_the_gases_meV_per_cation": {"r²SCAN+rVV10": 219.4, "r²SCAN": 222.8, "PBEsol": 182.7, "LDA": 103.1, "one-shot HSE06": 242.0}, "its_own_crystal's_part_of_that_meV_per_cation": {"r²SCAN+rVV10": 44.8, "r²SCAN": 61.7, "PBEsol": 60.0, "LDA": 48.6, "one-shot HSE06": 71.9}, "coverage": "8.08 × (NH3 taken up) per nm²", "energy_of_the_change_from_the_bare_film_eV": {"for": "each (NH3 taken up)", "r²SCAN+rVV10": -1.2, "r²SCAN": -1.029, "PBEsol": -1.027, "LDA": -1.384, "one-shot HSE06": -0.884, "methods_agree_on_the_sign": "yes"}}, "r²SCAN+rVV10_stress": {"about": "The film's stress beyond its crystal's, as the mean of its two faces. It's positive where a face would shrink, and x is along the cell's first axis.", "excess_stress_N_per_m": {"xx": -2.16, "yy": -1.2, "xy": 0.12}}, "r²SCAN+rVV10_polarisation": {"the_crystal's_bound_charge_by_formal_charges": "0.91 e on each face of the cell (39 μC/cm²), positive on the bottom", "cations'_mean_shift_against_the_anions_along_x_y_and_the_normal_A": {"in_the_crystal": [0.0, 0.204, -0.203], "in_the_film's_middle": [-0.002, 0.199, -0.063]}, "about_that_shift": "The film's is the crystal's, plus the mean change in each middle cation's offset from the centre of the 8 anions that are its nearest in the unstrained crystal.", "that_shift_in_the_middle_along_the_crystal's_as_percent_of_it": 64}, "levels_eV": {"the_top's_vacuum_over_the_bottom's": {"r²SCAN+rVV10": 1.18, "r²SCAN": 1.17, "PBEsol": 0.99, "LDA": 0.99}, "about_the_edges": "Against the vacuum beside each face. The film's own edges are its last filled and first empty levels, wherever in the film they lie. The crystal's edges are those of the bulk, placed by the mean potential at the middle layers' cations, so they leave out surface states and confinement.", "the_film's_own_edges": {"r²SCAN+rVV10": {"top": {"ionisation_energy": 4.54, "electron_affinity": 2.12}, "bottom": {"ionisation_energy": 3.36, "electron_affinity": 0.94}, "gap": 2.42}, "one-shot HSE06": {"top": {"ionisation_energy": 5.22, "electron_affinity": 1.96}, "bottom": {"ionisation_energy": 4.04, "electron_affinity": 0.78}, "gap": 3.25}}, "the_crystal's_edges": {"r²SCAN+rVV10": {"top": {"ionisation_energy": 5.87, "electron_affinity": 0.86}, "bottom": {"ionisation_energy": 4.69, "electron_affinity": -0.32}, "gap": 5.01}, "one-shot HSE06": {"top": {"ionisation_energy": 6.62, "electron_affinity": 0.35}, "bottom": {"ionisation_energy": 5.45, "electron_affinity": -0.83}, "gap": 6.27}}, "change_in_the_crystal's_ionisation_energy_from_the_bare_film_as_the_faces'_mean": {"r²SCAN+rVV10": -1.07, "one-shot HSE06": -1.07, "methods_agree_on_the_sign": "yes"}}, "r²SCAN+rVV10_structure": {"about": "Coordinations are Hoppe's effective ones, with their weighted bond lengths. An anion's charge is Bader's, with its hydrogens'. A face's anions are those down to 1.2 Å under its outer layer of cations.", "space_group_within_0.05_A": "P1", "its_cut_leaves_two_like_faces": false, "the_crystal": {"coordination": 6.8, "bond_A": 2.131, "bader_charge_e": 2.66, "anions": ["4 O on 3 cations at 2.10 Å, -1.32 e", "4 O on 4 cations at 2.17 Å, -1.34 e"]}, "layers_of_cations_from_the_top": {"coordination": [6.8, 6.6, 6.6, 6.4, 6.5, 6.4, 6.9, 6.3], "bond_A": [2.148, 2.127, 2.12, 2.115, 2.118, 2.112, 2.14, 2.109], "bader_charge_e": [2.63, 2.65, 2.66, 2.66, 2.66, 2.65, 2.65, 2.6]}, "spacings_between_them_A": [1.683, 1.829, 1.747, 1.838, 1.743, 1.927, 1.509], "their_changes_from_the_crystal's_percent": [-5.3, 2.9, -1.7, 3.4, -1.9, 8.4, -15.1], "each_face's_anions_and_any_foreign_ones_inside": {"top": ["1 NH2 on 1 cation at 2.18 Å, -0.64 e", "2 NH3 on 1 cation at 2.33 Å, +0.04 e", "1 O on 2 cations at 2.05 Å, -1.29 e", "3 O on 3 cations at 2.08 Å, -1.30 e", "1 OH on 2 cations at 2.18 Å, -0.71 e"], "bottom": ["1 NH2 on 2 cations at 2.29 Å, -0.64 e", "1 NH3 on 0 cations, +0.01 e", "1 NH3 on 1 cation at 2.35 Å, +0.06 e", "3 O on 3 cations at 2.10 Å, -1.31 e", "1 OH on 1 cation at 2.04 Å, -0.71 e"]}, "cell_A": [[5.225, 0.0, 0.0], [0.0, 7.108, 0.0], [0.0, 0.0, 33.0]], "fractional_positions": {"H": "0.3111 0.2226 0.7880; 0.5818 0.7647 0.7786; 0.7110 0.1394 0.7751; 0.1855 0.4143 0.7687; 0.5546 0.5339 0.7686; 0.8316 0.6475 0.7612; 0.9474 0.2279 0.7483; 0.8305 0.0220 0.7350; 0.1857 0.9296 0.7159; 0.5538 0.5423 0.3040; 0.7072 0.7332 0.2971; 0.5977 0.2354 0.2621; 0.0744 0.6537 0.2531; 0.8866 0.0062 0.2462; 0.2233 0.4456 0.2458; 0.9086 0.4615 0.2448; 0.3735 0.1305 0.2364; 0.6248 0.2093 0.2120", "N": "0.3172 0.3119 0.7640; 0.6382 0.6597 0.7598; 0.7811 0.1523 0.7467; 0.6770 0.6311 0.3184; 0.0682 0.5118 0.2586; 0.5020 0.2380 0.2350", "O": "0.3713 0.9566 0.7171; 0.2761 0.5104 0.6995; 0.8850 0.8701 0.6978; 0.7476 0.4548 0.6912; 0.1464 0.2133 0.6623; 0.6343 0.1376 0.6479; 0.2501 0.7576 0.6454; 0.7466 0.7057 0.6349; 0.3567 0.4678 0.6045; 0.8715 0.3888 0.5943; 0.2666 0.0061 0.5911; 0.7694 0.9639 0.5841; 0.1454 0.7196 0.5501; 0.6431 0.6499 0.5385; 0.2322 0.2529 0.5360; 0.7289 0.2152 0.5314; 0.3642 0.9670 0.4966; 0.8707 0.9046 0.4836; 0.2879 0.5037 0.4822; 0.7831 0.4652 0.4781; 0.1457 0.2206 0.4432; 0.6385 0.1502 0.4284; 0.2323 0.7525 0.4272; 0.7277 0.7167 0.4225; 0.8529 0.4062 0.3810; 0.3342 0.4724 0.3788; 0.2708 0.0142 0.3759; 0.7692 0.9618 0.3653; 0.1774 0.7402 0.3296; 0.2837 0.2424 0.3174; 0.7884 0.2358 0.3152; 0.0019 0.9330 0.2626", "Hf": "0.4622 0.2552 0.7031; 0.5521 0.7159 0.6913; 0.0365 0.4931 0.6500; 0.9679 0.9772 0.6424; 0.4678 0.7465 0.5910; 0.5352 0.2266 0.5906; 0.9727 0.4744 0.5378; 0.0318 0.9979 0.5378; 0.4781 0.2418 0.4833; 0.5400 0.7289 0.4810; 0.0338 0.4976 0.4325; 0.9695 0.9830 0.4262; 0.4719 0.7545 0.3747; 0.5505 0.2290 0.3672; 0.0428 0.4696 0.3291; 0.0447 0.0167 0.3214"}}, "notes_on_the_results": {"doubts": ["By formal charges, the crystal's polarisation and any moved ions leave over 11 μC/cm² on each face. So its energy and stress include those of the field and the changed polarisation throughout it, and aren't its faces' own.", "The bare film that its change counts from is only metastable, 0.36 J/m² over one that has left the phase, in r²SCAN+rVV10.", "No barrier towards the lower film was calculated, so this one may only rest on a shoulder on the way there.", "Some of its molecules are on no cation, and can turn at little cost, so its levels and the vacuum's step are those of just one of many nearly tied arrangements."]}, "run_times": ["a crystal's r²SCAN+rVV10 relaxation in VASP, with steps from PET-MAD, 6 runs (12 atoms): 264 to 519 s each on 8 vCPUs (AMD EPYC).", "a search of the faces with the learned potential PET-MAD, 5 runs (48 to 72 atoms): 299 to 1,272 s each on 16 vCPUs (AMD EPYC, Intel Xeon).", "a film's r²SCAN+rVV10 relaxation in VASP, with steps from PET-MAD, 14 runs (48 to 72 atoms): 520 to 2,213 s each on 16 vCPUs (AMD EPYC, Intel Xeon).", "relaxations with the learned potential PET-MAD, 4 runs (48 to 72 atoms): 65 to 105 s each on 8 vCPUs (AMD EPYC, Intel Xeon).", "a film's single points in VASP, in r²SCAN+rVV10, r²SCAN, PBEsol and the LDA, with Bader's charges by critic2, 2 runs (48 to 72 atoms): 600 to 1,109 s each on 16 vCPUs (AMD EPYC, Intel Xeon).", "a film's one-shot HSE06 single point in VASP, after one in r²SCAN+rVV10, 2 runs (48 to 72 atoms): 608 to 1,214 s each on 16 vCPUs (AMD EPYC, Intel Xeon).", "a crystal's single points in VASP, in r²SCAN+rVV10, r²SCAN, PBEsol and the LDA, with Bader's charges by critic2, 2 runs (12 atoms): 138 to 257 s each on 8 vCPUs (AMD EPYC, Intel Xeon).", "a crystal's one-shot HSE06 single point in VASP, after one in r²SCAN+rVV10, 3 runs (12 atoms): 124 to 135 s each on 8 vCPUs (AMD EPYC, Intel Xeon).", "a crystal's r²SCAN+rVV10 relaxation in VASP, with steps from PET-MAD, 3 runs (12 to 24 atoms): 415 to 482 s each on 16 vCPUs (AMD EPYC).", "a crystal's single points in VASP, in r²SCAN+rVV10, r²SCAN, PBEsol and the LDA, with Bader's charges by critic2 (12 atoms): 176 s on 16 vCPUs (AMD EPYC).", "a film's HSE06 single point in VASP, after one in r²SCAN+rVV10 (48 atoms): 4,595 s on 32 vCPUs (AMD EPYC).", "a crystal's HSE06 single point in VASP, after one in r²SCAN+rVV10 (12 atoms): 711 s on 32 vCPUs (AMD EPYC).", "a molecule's r²SCAN+rVV10 relaxation in VASP, and its single points in the other functionals (4 atoms): 344 s on 16 vCPUs (Intel Xeon)."]}